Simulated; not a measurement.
{"fragment": "Mo(NH3)F5", "formula": "MoH3NF5", "face": "β-Mo₂N(001)", "about": "Part of a network of reactions for the thermal atomic layer deposition of Mo2N on itself. The slab was cut from the crystal at rev-vdW-DF2's lattice (a = 4.244, c = 7.987 Å), and is 10.3 Å thick, with its lowest 67% of atoms held and Mo and N outermost. In rev-vdW-DF2 it had the lowest surface energy of 12 endings with the film's own formula, of 8 low-index faces that aren't polar, each in its smallest cell. In rev-vdW-DF2's tests of this slab with Cl, CO and an adatom, a finer k-mesh than the energies' moved an energy of adsorption by up to 0.03 eV (1.3%), a wider cell (where the site was the same) by 0.01 eV (0.4%), and more held layers by 0.01 eV (0.6%), where the percentages are of those energies' mean size. In rev-vdW-DF2 3.5% of the bulk crystal's phonon modes are imaginary, down to 125i cm⁻¹, so it may distort, though this slab didn't. By that functional's static energies this ending would take up more N wherever the film is stable, so a lone fragment here binds to a face that would probably be partly covered. Vibrations are taken on a rigid slab, so by the reduced mass the stretch of a bond to one of its N, other than H's, can be a quarter or more too low. The film is taken to be this form of the crystal, though it may grow in another, or be amorphous.", "method": "Plane-wave PAW DFT. rev-vdW-DF2 made the structures and vibrations, from starts that learned potentials proposed, and r²SCAN+rVV10, optB88-vdW and RPBE are single points on those structures. optB88-vdW is close kin to rev-vdW-DF2, so their agreement shows little, and RPBE has no dispersion, so it binds large fragments too weakly. A star marks what is adsorbed. Each fragment is alone in its cell on a clean face, where a film that grows is crowded and rough. Energies are electronic, with no zero-point energy unless they say so. The slab is Mo72N36, with its lowest 72 atoms held, in a cell of 1.08 nm² by 27.5 Å, with a dipole correction. Its k-mesh is 2×2 shifted for structures and 3×3 shifted for energies, which are extrapolated from a Gaussian smearing of 0.2 eV. Each energy had a search for lower electronic states. rev-vdW-DF2's also tested for a magnet, and the other methods have spin only where it found one. Free molecules and solids were relaxed in rev-vdW-DF2 too, in cells and meshes of their own, and each method has one cutoff for them and the slab. Atoms count as bonded within 1.22 times the sum of their covalent radii plus 0.1 Å, and hollows of different stacking aren't told apart. Wavenumbers are with the slab held still, so by the reduced mass the stretch of a bond to one of its atoms is too low, by up to about half where that atom is much the lighter.", "search": "The learned potential PET-MAD relaxed 112 starts, which were made by docking it at random sites. It then tried 96 changes to the lowest. Another learned potential relaxed 144 more starts. DFT relaxed 4 of the proposed structures.", "known_errors": ["Against 9 binding energies of H, O and small molecules on Ru, Rh and Ir, derived from measurements, the mean absolute error was 0.33 eV (29% of the mean size) in rev-vdW-DF2, 0.49 (43%) in r²SCAN+rVV10, 0.33 (29%) in optB88-vdW and 0.29 (25%) in RPBE. In rev-vdW-DF2, all of them were too strong. RPBE's error is mostly that of NH₃ and two alkanes, which it binds too weakly or not at all. In rev-vdW-DF2, 7 differences between them of over 0.2 eV (0.61 on average) were 25% off, and 100% had the right sign. So rev-vdW-DF2 missed our pass mark (0.2 eV and 25%, with differences under 50% off and 85% right in sign). Trends between faces are barely tested. No measured case had a halogen, a precursor or a large ligand, or was on Mo or a compound.", "In all 26 whole reactions that were checked against tabulated enthalpies (of metal halides, carbonyls and RuO₄), all four methods put the way from the gaseous precursor to the film too far uphill, by a mean 1.6 to 1.9 eV a molecule (47% to 57% of the mean size). Their spread doesn't show this error, and how it's shared among the steps is unknown.", "A random 75 early fragments were searched again, about three times as hard and from another seed. In rev-vdW-DF2 that found a state over 0.1 eV lower (3% of a mean formation energy) in 6 of them, by at most 0.8 eV. The larger ones among them had had about 50 to 65 starts on PET-MAD, where later ones have 112."], "first_starts_that_became_something_else_on_PET-MAD": {"Mo(NH3)F4* + F*": 14, "Mo(NH3)F3* + 2 F*": 3, "MoF5* + NH3*": 3, "MoF4* + NH3* + F*": 1}, "formation_energy_eV": {"reaction": "Mo(solid) + 5 HF(g) + NH3(g) → Mo(NH3)F5* + 2.5 H2(g)", "rev-vdW-DF2": -5.89, "r²SCAN+rVV10": -6.78, "optB88-vdW": -6.41, "RPBE": -3.71, "range": "3.07 eV, 54% of their mean size (0.89 eV without RPBE)", "signs": "agree"}, "in_rev-vdW-DF2": {"bonded": "Mo to 4 Mo; F to 1 Mo (×4)", "bonds_to_the_slab_Å": {"Mo1–Mo(s)": [2.8, 2.87, 3.0, 3.08], "F2–Mo(s)": [2.09], "F3–Mo(s)": [2.12], "F4–Mo(s)": [2.1], "F5–Mo(s)": [2.11]}, "own_bonds_Å": {"Mo1–F2": 2.04, "Mo1–F3": 2.07, "Mo1–F4": 2.03, "Mo1–F5": 2.08, "Mo1–F6": 1.96, "Mo1–N7": 2.26}, "bader_charge_e": -1.24, "bader_charges_e": {"Mo1": 1.84, "F2": -0.66, "F3": -0.67, "F4": -0.65, "F5": -0.68, "F6": -0.64, "N7": -0.98}, "work_function_eV": {"clean": 4.15, "with_it": 4.61}, "d_band_centre_of_the_bonded_atoms_when_clean_eV": -0.3, "largest_move_of_a_slab_atom_Å": 0.15, "wavenumbers_cm-1": "73 79 117 134 153 173 176 224 237 253 281 295 310 356 378 398 411 426 429 453 460 545 707 758 1165 1567 1577 3300 3441 3489", "poses_and_their_eV_above_it_on_the_structures_mesh": [["Mo to 4 Mo; F to 1 Mo (×4)", 0.0], ["Mo to 4 Mo; F to 1 Mo (×4)", 0.02], ["Mo to 4 Mo and 1 N; F to 1 Mo (×4)", 0.25]], "structure_Å": "Mo1 0.00 0.00 1.85; F2 -1.56 1.31 1.88; F3 0.93 1.84 1.82; F4 -1.55 -1.32 1.82; F5 0.96 -1.84 1.84; F6 -0.31 -0.06 3.79; N7 2.02 0.02 2.87; H8 2.81 0.03 2.21; H9 2.04 0.85 3.46; H10 2.06 -0.82 3.45; Mo(s) -1.69 -1.46 -0.27; Mo(s) 1.23 1.51 -0.26; Mo(s) -1.68 1.42 -0.20; Mo(s) 1.23 -1.46 -0.21"}, "run_times": ["a search for a fragment's poses with the learned potential PET-MAD (118 atoms): 2,645 s on 16 vCPUs (Intel Xeon).", "relaxations with a learned potential, and not DFT (118 atoms): 26 s on one shared H100.", "rev-vdW-DF2 relaxation of a slab, 5 runs (108 to 118 atoms): 56 to 501 s each on 16 vCPUs (AMD EPYC, Intel Xeon).", "rev-vdW-DF2 single point on a slab, with a search for lower electronic states, 3 runs (108 to 118 atoms): 31 to 1,487 s each on 16 vCPUs (AMD EPYC, Intel Xeon).", "r²SCAN+rVV10 single point on a slab, with a search for lower electronic states, 2 runs (108 to 118 atoms): 227 to 617 s each on 16 vCPUs (AMD EPYC, Intel Xeon).", "optB88-vdW single point on a slab, with a search for lower electronic states, 2 runs (108 to 118 atoms): 95 to 408 s each on 16 vCPUs (Intel Xeon).", "RPBE single point on a slab, with a search for lower electronic states, 2 runs (108 to 118 atoms): 59 to 122 s each on 16 vCPUs (AMD EPYC, Intel Xeon).", "rev-vdW-DF2 force constants of an adsorbate by finite differences in the DFT code, 2 runs (118 atoms): 1,859 to 2,728 s each on 16 vCPUs (Intel Xeon)."]}